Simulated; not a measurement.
{"material": "amorphous Hf₀.₉Si₀.₁O₁.₄₅N₀.₃₆ on Si", "family": "amorphous insulators on silicon, germanium and other cubic channels", "design": {"channel": "Si", "host": "Hf", "guest": "Si", "share": 0.1, "nitrogen": 0.2}, "what": "one periodic stack of amorphous Hf₀.₉Si₀.₁O₁.₄₅N₀.₃₆ and Si(001), with two interfaces", "formula": "Hf37N18O71Si92", "method": "A stack is periodic, with two abrupt interfaces on Si(001), and has no native oxide, interlayer, hydrogen or fixed charge. The insulator has just enough extra anions to take the electrons of the faces' cut bonds. The insulator was melted and quenched between the faces by the learned potential PET-MAD, with every mass set to 25 u, under restraints that keep the channel whole, its back bonds free of anions, the anions apart and the film unpolarised. Then r²SCAN relaxed it for up to about eight steps at one k-point, with the channel's inner planes held, and lined up the two sides by the potentials at their atoms. The insulator's edges are medians over 6 cells of the glass alone, which PET-MAD quenched and r²SCAN relaxed. They are from PBE0 with 1/ε∞ of exact exchange, in one snapshot of PET-MAD's zero-point and 300 K vibrations. The channel's edges are HSE06's at r²SCAN's lattice, with the valence edge raised as spin–orbit coupling raises r²SCAN's. The code is our DFT code, but for the channel's lattice and spin–orbit shift and the glass's ε∞, which are VASP's.", "check_against_measurements": {"summary": "This method failed its check, against internal photoemission from one group on 12 channels and photoemission from seven groups on silicon. Between channels, a change in the insulator's conduction edge over the channel's valence edge was 0.68 eV off (root mean square), where 0.5 was allowed and predicting no change gives 0.70. A change of insulator was 0.69 eV off for electrons, against 0.64, and 0.87 for holes, against 0.92. Without silica, both were about twice as far off as predicting no change. Against internal photoemission, the conduction edges of insulators other than silica lay 0.5 eV too low on silicon, on average, and 0.5 eV too high on germanium. Barriers for holes were 0.7 eV too high on average, and Al₂O₃'s and HfO₂'s on silicon 0.9 to 2.3 eV too high. Nine of the alloy channels weren't compared, SiGe among them. The channel's gap, which the barrier for electrons subtracts, is unchecked, as are the density, the permittivity and the bonds.", "properties": {}}, "caveats": ["The potential feels no long-range field, and it sets where the ions near the interface end up, and so the interface's dipole. Melting eight pairs again in r²SCAN moved their mean barriers by up to 0.7 eV, and the standard errors leave that out.", "A stack has a gap if r²SCAN gives it over 0.3 eV at its one k-point. The others are averaged in, and the mean is unsound if they are the majority.", "By our own rule, a cell is partly crystallised if its cations' strongest Bragg peak is over half a perfect crystal's. Glassy ones have 0.15 to 0.4 of it, and some lie between.", "The hybrid's gaps of these glasses can miss those of real films by about 2 eV either way. Silica's is 9.9 eV against a measured 8.9 (Afanas'ev and Stesmans, 2000)."], "against_photoemission": "This very pair wasn't compared. In the check's Hf₀.₉Si₀.₁O₂ on Si, the insulator's conduction edge over the channel's valence edge is 0.25 eV below one group's measured value, and the barrier for holes is 0.63 eV above one group's measured value. Nitrogen moves the valence edge, and this design may miss by another amount.", "this_stack": {"electron_barrier_ev": 1.534, "hole_barrier_ev": 2.288, "r2scan_gap_at_one_k_point_ev": 0.073}, "mean_of_all_stacks": {"electron_barrier_ev": 1.272, "hole_barrier_ev": 2.552, "percent_with_a_gap": 80.0}, "partly_crystallised": false, "strongest_bragg_peak_of_the_cations": 0.337, "mean_atom_of_the_channel_faces": {"bonds_to_insulator_anions": 1.875, "bonds_to_insulator_cations": 0.062, "bonds_along_the_face": 0.125, "share_with_under_four_bonds": 0.0}, "largest_force_left_ev_angstrom": 0.264, "quench_ps": 13.8, "structure_from_learned_potential": {"lattice_angstrom": [[10.88, 0.0, 0.0], [0.0, 10.88, 0.0], [0.0, 0.0, 29.836]], "sites_fractional": [["Si", 0.985, 0.9685, 0.4617], ["Si", 0.2662, 0.2779, 0.4581], ["Si", 0.9924, 0.494, 0.4499], ["Si", 0.1953, 0.6997, 0.4629], ["Si", 0.4996, 0.0008, 0.4688], ["Si", 0.7828, 0.2966, 0.4655], ["Si", 0.4833, 0.4762, 0.4562], ["Si", 0.7688, 0.7613, 0.4541], ["Si", 0.1251, 0.371, 0.4081], ["Si", 0.377, 0.1237, 0.4171], ["Si", 0.1202, 0.8623, 0.4135], ["Si", 0.3646, 0.6221, 0.4161], ["Si", 0.6326, 0.3752, 0.4122], ["Si", 0.8752, 0.1271, 0.4203], ["Si", 0.6156, 0.8741, 0.4158], ["Si", 0.8726, 0.625, 0.406], ["Si", 0.9959, 0.2422, 0.3667], ["Si", 0.2506, 0.9966, 0.3692], ["Si", 0.0003, 0.7499, 0.3632], ["Si", 0.25, 0.5004, 0.3649], ["Si", 0.5013, 0.2467, 0.3675], ["Si", 0.7466, 0.0034, 0.3699], ["Si", 0.4941, 0.7477, 0.3683], ["Si", 0.7468, 0.4991, 0.3634], ["Si", 0.125, 0.125, 0.3191], ["Si", 0.375, 0.375, 0.3191], ["Si", 0.125, 0.625, 0.3191], ["Si", 0.375, 0.875, 0.3191], ["Si", 0.625, 0.125, 0.3191], ["Si", 0.875, 0.375, 0.3191], ["Si", 0.625, 0.625, 0.3191], ["Si", 0.875, 0.875, 0.3191], ["Si", 0.0, 0.0, 0.2735], ["Si", 0.25, 0.25, 0.2735], ["Si", 0.0, 0.5, 0.2735], ["Si", 0.25, 0.75, 0.2735], ["Si", 0.5, 0.0, 0.2735], ["Si", 0.75, 0.25, 0.2735], ["Si", 0.5, 0.5, 0.2735], ["Si", 0.75, 0.75, 0.2735], ["Si", 0.125, 0.375, 0.2279], ["Si", 0.375, 0.125, 0.2279], ["Si", 0.125, 0.875, 0.2279], ["Si", 0.375, 0.625, 0.2279], ["Si", 0.625, 0.375, 0.2279], ["Si", 0.875, 0.125, 0.2279], ["Si", 0.625, 0.875, 0.2279], ["Si", 0.875, 0.625, 0.2279], ["Si", 0.0, 0.25, 0.1823], ["Si", 0.25, 0.0, 0.1823], ["Si", 0.0, 0.75, 0.1823], ["Si", 0.25, 0.5, 0.1823], ["Si", 0.5, 0.25, 0.1823], ["Si", 0.75, 0.0, 0.1823], ["Si", 0.5, 0.75, 0.1823], ["Si", 0.75, 0.5, 0.1823], ["Si", 0.125, 0.125, 0.1367], ["Si", 0.375, 0.375, 0.1367], ["Si", 0.125, 0.625, 0.1367], ["Si", 0.375, 0.875, 0.1367], ["Si", 0.625, 0.125, 0.1367], ["Si", 0.875, 0.375, 0.1367], ["Si", 0.625, 0.625, 0.1367], ["Si", 0.875, 0.875, 0.1367], ["Si", 0.0004, 0.0032, 0.0885], ["Si", 0.2478, 0.2489, 0.0917], ["Si", 0.0017, 0.504, 0.0916], ["Si", 0.25, 0.7502, 0.0887], ["Si", 0.5032, 0.9994, 0.0916], ["Si", 0.7538, 0.2444, 0.0909], ["Si", 0.5032, 0.5025, 0.0917], ["Si", 0.7581, 0.742, 0.0905], ["Si", 0.1245, 0.3785, 0.0473], ["Si", 0.3772, 0.1264, 0.0476], ["Si", 0.127, 0.879, 0.042], ["Si", 0.3835, 0.6272, 0.0444], ["Si", 0.6381, 0.3817, 0.0487], ["Si", 0.8771, 0.1296, 0.0401], ["Si", 0.6323, 0.871, 0.0491], ["Si", 0.8904, 0.6265, 0.041], ["Si", 0.9698, 0.3006, 0.9995], ["Si", 0.283, 0.9804, 0.9997], ["Si", 0.9947, 0.7732, 0.9901], ["Si", 0.2745, 0.4781, 0.0027], ["Si", 0.4867, 0.2777, 0.0082], ["Si", 0.77, 0.9695, 0.9999], ["Si", 0.4941, 0.7722, 0.9998], ["Si", 0.8003, 0.4599, 0.0014], ["O", 0.9562, 0.87, 0.5852], ["O", 0.6626, 0.889, 0.7903], ["Hf", 0.0026, 0.8486, 0.7722], ["Hf", 0.9244, 0.3754, 0.6866], ["Si", 0.7996, 0.3171, 0.7737], ["O", 0.6798, 0.4809, 0.5954], ["Hf", 0.3369, 0.5604, 0.621], ["O", 0.6947, 0.0273, 0.867], ["N", 0.5715, 0.7434, 0.9516], ["O", 0.4789, 0.0328, 0.9094], ["O", 0.6252, 0.1146, 0.757], ["N", 0.7424, 0.4805, 0.6923], ["Hf", 0.3116, 0.8453, 0.6322], ["Hf", 0.0376, 0.2028, 0.7685], ["O", 0.4217, 0.9133, 0.7671], ["N", 0.2421, 0.9563, 0.6814], ["O", 0.2769, 0.943, 0.8707], ["N", 0.0861, 0.5875, 0.482], ["Hf", 0.5944, 0.4342, 0.6583], ["N", 0.6897, 0.5733, 0.8423], ["Hf", 0.1043, 0.8749, 0.8916], ["O", 0.4238, 0.3268, 0.8053], ["O", 0.4894, 0.8223, 0.6714], ["O", 0.0734, 0.0349, 0.7333], ["Hf", 0.3396, 0.7908, 0.8212], ["O", 0.8309, 0.2221, 0.8145], ["Hf", 0.8635, 0.6758, 0.8432], ["O", 0.4385, 0.4102, 0.5947], ["O", 0.0089, 0.0259, 0.6448], ["O", 0.9187, 0.9999, 0.7936], ["Si", 0.0872, 0.9636, 0.6844], ["N", 0.4428, 0.4309, 0.7128], ["Hf", 0.9762, 0.2019, 0.8951], ["Hf", 0.0809, 0.4903, 0.7974], ["N", 0.8772, 0.8611, 0.481], ["O", 0.2075, 0.2604, 0.5074], ["O", 0.6599, 0.3688, 0.7783], ["O", 0.3571, 0.1806, 0.7307], ["Hf", 0.7031, 0.0791, 0.5582], ["O", 0.7116, 0.279, 0.5147], ["O", 0.7506, 0.5063, 0.9525], ["Hf", 0.7942, 0.6553, 0.7109], ["O", 0.0739, 0.2675, 0.7007], ["O", 0.8135, 0.2224, 0.9189], ["O", 0.229, 0.9486, 0.578], ["N", 0.0582, 0.7403, 0.9388], ["Hf", 0.1427, 0.5853, 0.901], ["Hf", 0.8475, 0.5494, 0.6175], ["O", 0.879, 0.8717, 0.9865], ["N", 0.4305, 0.645, 0.7917], ["O", 0.216, 0.5177, 0.9552], ["O", 0.8917, 0.3706, 0.6238], ["O", 0.7472, 0.7677, 0.887], ["O", 0.0375, 0.2798, 0.9506], ["O", 0.5132, 0.5971, 0.6515], ["O", 0.8925, 0.4003, 0.4761], ["O", 0.3934, 0.953, 0.5054], ["Hf", 0.2746, 0.0133, 0.7482], ["O", 0.9356, 0.6281, 0.5647], ["O", 0.558, 0.2288, 0.9654], ["O", 0.1798, 0.6989, 0.6156], ["O", 0.3797, 0.3746, 0.9937], ["Hf", 0.6083, 0.7135, 0.8043], ["N", 0.8631, 0.7079, 0.7766], ["O", 0.7235, 0.6903, 0.5007], ["O", 0.5421, 0.0411, 0.6815], ["O", 0.5965, 0.2124, 0.5899], ["Hf", 0.5742, 0.7791, 0.6151], ["Hf", 0.8591, 0.8944, 0.6439], ["O", 0.3008, 0.1878, 0.8842], ["O", 0.6064, 0.0533, 0.502], ["O", 0.7619, 0.9423, 0.7063], ["Hf", 0.042, 0.042, 0.5689], ["O", 0.1066, 0.2029, 0.5889], ["O", 0.3838, 0.3684, 0.4703], ["O", 0.3068, 0.6909, 0.6837], ["N", 0.009, 0.8257, 0.6955], ["N", 0.3796, 0.868, 0.9937], ["N", 0.8389, 0.2319, 0.7269], ["O", 0.3154, 0.2428, 0.6431], ["N", 0.7616, 0.7257, 0.6421], ["N", 0.9576, 0.5653, 0.6757], ["O", 0.3692, 0.1463, 0.5638], ["O", 0.5047, 0.8079, 0.8545], ["O", 0.1169, 0.6269, 0.7554], ["Hf", 0.5091, 0.2768, 0.7465], ["O", 0.5869, 0.2561, 0.6788], ["Hf", 0.7196, 0.1215, 0.69], ["O", 0.4133, 0.7116, 0.5909], ["O", 0.0148, 0.029, 0.8999], ["Hf", 0.2525, 0.332, 0.7006], ["Hf", 0.578, 0.9031, 0.7265], ["O", 0.2467, 0.0344, 0.9491], ["Hf", 0.2478, 0.291, 0.5712], ["N", 0.6176, 0.7055, 0.734], ["Hf", 0.5888, 0.3823, 0.5515], ["Hf", 0.2532, 0.2853, 0.8302], ["Hf", 0.1145, 0.6558, 0.6882], ["Hf", 0.6444, 0.1682, 0.9125], ["O", 0.7621, 0.0543, 0.6293], ["O", 0.0692, 0.0107, 0.5041], ["O", 0.2101, 0.4838, 0.6665], ["O", 0.2271, 0.7158, 0.8684], ["Hf", 0.4642, 0.1368, 0.6306], ["O", 0.0546, 0.2706, 0.8382], ["O", 0.6994, 0.8808, 0.5724], ["O", 0.2172, 0.4843, 0.5715], ["N", 0.1762, 0.3547, 0.7679], ["O", 0.1969, 0.124, 0.7963], ["O", 0.8751, 0.0966, 0.55], ["Si", 0.3316, 0.0528, 0.9031], ["Hf", 0.6068, 0.8847, 0.9059], ["Hf", 0.5507, 0.435, 0.8391], ["O", 0.0006, 0.8096, 0.8425], ["O", 0.192, 0.8625, 0.7834], ["Hf", 0.1222, 0.63, 0.5494], ["O", 0.6066, 0.2883, 0.8669], ["N", 0.459, 0.9549, 0.5999], ["Hf", 0.7467, 0.0479, 0.8047], ["O", 0.2075, 0.4615, 0.8514], ["O", 0.9909, 0.5503, 0.8597], ["O", 0.9188, 0.4137, 0.7722], ["O", 0.229, 0.7425, 0.5148], ["O", 0.4982, 0.5084, 0.8961], ["Hf", 0.8359, 0.7845, 0.5411], ["Si", 0.3618, 0.9953, 0.5561], ["Hf", 0.4482, 0.6223, 0.7216], ["O", 0.5422, 0.5016, 0.5059], ["O", 0.6941, 0.0006, 0.9542], ["Hf", 0.6425, 0.6044, 0.9138]]}, "structure_after_r2scan": {"lattice_angstrom": [[10.88, 0.0, 0.0], [0.0, 10.88, 0.0], [0.0, 0.0, 29.836]], "sites_fractional": [["Si", 0.9773, 0.9704, 0.4617], ["Si", 0.2608, 0.2816, 0.4558], ["Si", 0.9891, 0.497, 0.4489], ["Si", 0.1891, 0.7033, 0.4623], ["Si", 0.4899, 0.004, 0.4678], ["Si", 0.7769, 0.3015, 0.4644], ["Si", 0.48, 0.4805, 0.4537], ["Si", 0.765, 0.7636, 0.4521], ["Si", 0.1201, 0.373, 0.4062], ["Si", 0.3712, 0.1244, 0.4156], ["Si", 0.1168, 0.8666, 0.4131], ["Si", 0.3608, 0.6278, 0.4153], ["Si", 0.63, 0.3784, 0.4103], ["Si", 0.8691, 0.1292, 0.4197], ["Si", 0.6093, 0.8765, 0.4151], ["Si", 0.8695, 0.6274, 0.4045], ["Si", 0.9929, 0.2414, 0.3663], ["Si", 0.2486, 0.9959, 0.3684], ["Si", 0.0007, 0.7504, 0.3633], ["Si", 0.2495, 0.5009, 0.365], ["Si", 0.5, 0.2466, 0.3674], ["Si", 0.7443, 0.0031, 0.3698], ["Si", 0.4933, 0.7481, 0.3676], ["Si", 0.747, 0.499, 0.3626], ["Si", 0.125, 0.125, 0.3191], ["Si", 0.375, 0.375, 0.3191], ["Si", 0.125, 0.625, 0.3191], ["Si", 0.375, 0.875, 0.3191], ["Si", 0.625, 0.125, 0.3191], ["Si", 0.875, 0.375, 0.3191], ["Si", 0.625, 0.625, 0.3191], ["Si", 0.875, 0.875, 0.3191], ["Si", 0.0, 0.0, 0.2735], ["Si", 0.25, 0.25, 0.2735], ["Si", 0.0, 0.5, 0.2735], ["Si", 0.25, 0.75, 0.2735], ["Si", 0.5, 0.0, 0.2735], ["Si", 0.75, 0.25, 0.2735], ["Si", 0.5, 0.5, 0.2735], ["Si", 0.75, 0.75, 0.2735], ["Si", 0.125, 0.375, 0.2279], ["Si", 0.375, 0.125, 0.2279], ["Si", 0.125, 0.875, 0.2279], ["Si", 0.375, 0.625, 0.2279], ["Si", 0.625, 0.375, 0.2279], ["Si", 0.875, 0.125, 0.2279], ["Si", 0.625, 0.875, 0.2279], ["Si", 0.875, 0.625, 0.2279], ["Si", 0.0, 0.25, 0.1823], ["Si", 0.25, 0.0, 0.1823], ["Si", 0.0, 0.75, 0.1823], ["Si", 0.25, 0.5, 0.1823], ["Si", 0.5, 0.25, 0.1823], ["Si", 0.75, 0.0, 0.1823], ["Si", 0.5, 0.75, 0.1823], ["Si", 0.75, 0.5, 0.1823], ["Si", 0.125, 0.125, 0.1367], ["Si", 0.375, 0.375, 0.1367], ["Si", 0.125, 0.625, 0.1367], ["Si", 0.375, 0.875, 0.1367], ["Si", 0.625, 0.125, 0.1367], ["Si", 0.875, 0.375, 0.1367], ["Si", 0.625, 0.625, 0.1367], ["Si", 0.875, 0.875, 0.1367], ["Si", 0.0038, 0.0018, 0.0871], ["Si", 0.2511, 0.2451, 0.0908], ["Si", 0.0031, 0.5034, 0.0916], ["Si", 0.2486, 0.7505, 0.089], ["Si", 0.504, 0.9984, 0.0916], ["Si", 0.7512, 0.2465, 0.0904], ["Si", 0.5024, 0.5034, 0.0909], ["Si", 0.7573, 0.7416, 0.0908], ["Si", 0.1247, 0.3752, 0.0474], ["Si", 0.3824, 0.1239, 0.045], ["Si", 0.1351, 0.8794, 0.039], ["Si", 0.3757, 0.6248, 0.0439], ["Si", 0.6358, 0.3832, 0.0464], ["Si", 0.8736, 0.1276, 0.04], ["Si", 0.6274, 0.8648, 0.0488], ["Si", 0.8892, 0.6266, 0.0412], ["Si", 0.9655, 0.3008, 0.0018], ["Si", 0.3001, 0.9753, 0.9946], ["Si", 0.9901, 0.7759, 0.9909], ["Si", 0.2696, 0.4752, 0.001], ["Si", 0.486, 0.2798, 0.0048], ["Si", 0.7637, 0.9667, 0.0008], ["Si", 0.4897, 0.7641, 0.9986], ["Si", 0.8027, 0.4604, 0.0014], ["O", 0.9368, 0.8788, 0.5828], ["O", 0.6392, 0.8985, 0.7912], ["Hf", 0.9789, 0.8593, 0.7739], ["Hf", 0.9235, 0.3832, 0.6821], ["Si", 0.7936, 0.3209, 0.7645], ["O", 0.67, 0.4832, 0.5939], ["Hf", 0.3245, 0.5687, 0.6199], ["O", 0.6809, 0.9993, 0.8721], ["N", 0.5684, 0.7123, 0.9531], ["O", 0.4655, 0.0443, 0.9041], ["O", 0.6134, 0.1196, 0.7542], ["N", 0.7352, 0.4922, 0.6882], ["Hf", 0.2943, 0.855, 0.6323], ["Hf", 0.0277, 0.219, 0.7688], ["O", 0.4012, 0.9302, 0.7669], ["N", 0.2199, 0.9617, 0.6816], ["O", 0.2593, 0.9527, 0.8695], ["N", 0.0818, 0.5922, 0.4794], ["Hf", 0.5829, 0.4447, 0.6575], ["N", 0.6761, 0.5645, 0.8384], ["Hf", 0.0893, 0.8781, 0.8912], ["O", 0.4222, 0.3346, 0.8047], ["O", 0.4728, 0.8283, 0.6726], ["O", 0.0493, 0.0458, 0.7339], ["Hf", 0.3187, 0.804, 0.8203], ["O", 0.8374, 0.2218, 0.8021], ["Hf", 0.8459, 0.6786, 0.843], ["O", 0.4266, 0.4184, 0.5929], ["O", 0.9934, 0.0349, 0.6434], ["O", 0.8773, 0.9944, 0.7935], ["Si", 0.0657, 0.9746, 0.6851], ["N", 0.4337, 0.4406, 0.7105], ["Hf", 0.9778, 0.2107, 0.8956], ["Hf", 0.0688, 0.5042, 0.796], ["N", 0.8703, 0.8624, 0.4791], ["O", 0.205, 0.2736, 0.5056], ["O", 0.6549, 0.37, 0.7724], ["O", 0.3429, 0.1903, 0.7282], ["Hf", 0.6896, 0.0819, 0.5564], ["O", 0.7027, 0.2871, 0.5123], ["O", 0.77, 0.503, 0.9497], ["Hf", 0.7779, 0.665, 0.7111], ["O", 0.0684, 0.2737, 0.6993], ["O", 0.8081, 0.222, 0.9109], ["O", 0.2132, 0.9568, 0.5766], ["N", 0.0476, 0.7425, 0.9381], ["Hf", 0.1283, 0.5906, 0.9015], ["Hf", 0.8355, 0.5593, 0.6161], ["O", 0.8743, 0.8738, 0.9844], ["N", 0.4094, 0.6646, 0.7883], ["O", 0.2115, 0.521, 0.9536], ["O", 0.8917, 0.3838, 0.6192], ["O", 0.7137, 0.7575, 0.8836], ["O", 0.0288, 0.288, 0.9515], ["O", 0.5027, 0.6072, 0.6485], ["O", 0.8893, 0.4021, 0.4735], ["O", 0.3834, 0.9604, 0.5048], ["Hf", 0.2541, 0.0236, 0.7479], ["O", 0.9225, 0.6361, 0.5621], ["O", 0.5546, 0.2357, 0.9602], ["O", 0.1627, 0.7106, 0.6132], ["O", 0.3749, 0.3728, 0.99], ["Hf", 0.5875, 0.7187, 0.8076], ["N", 0.8533, 0.7072, 0.7758], ["O", 0.7175, 0.6905, 0.4972], ["O", 0.5231, 0.0487, 0.6805], ["O", 0.5809, 0.2151, 0.5861], ["Hf", 0.5566, 0.7894, 0.615], ["Hf", 0.8458, 0.8988, 0.6441], ["O", 0.2822, 0.1962, 0.882], ["O", 0.5986, 0.0624, 0.4979], ["O", 0.7417, 0.9438, 0.7028], ["Hf", 0.0258, 0.0492, 0.5679], ["O", 0.0894, 0.2124, 0.5846], ["O", 0.3798, 0.3715, 0.4623], ["O", 0.2923, 0.6957, 0.6801], ["N", 0.9871, 0.8357, 0.6944], ["N", 0.4087, 0.8791, 0.9743], ["N", 0.8219, 0.2463, 0.7156], ["O", 0.3, 0.253, 0.6406], ["N", 0.7467, 0.7348, 0.6377], ["N", 0.9462, 0.5777, 0.6729], ["O", 0.3538, 0.1534, 0.5623], ["O", 0.4788, 0.8103, 0.8564], ["O", 0.1087, 0.637, 0.7533], ["Hf", 0.4965, 0.2811, 0.744], ["O", 0.573, 0.2633, 0.6746], ["Hf", 0.7031, 0.1247, 0.6871], ["O", 0.3965, 0.722, 0.5901], ["O", 0.0097, 0.0367, 0.8983], ["Hf", 0.2417, 0.3442, 0.7001], ["Hf", 0.5617, 0.9137, 0.7283], ["O", 0.243, 0.0429, 0.949], ["Hf", 0.2339, 0.2996, 0.571], ["N", 0.6043, 0.7133, 0.7346], ["Hf", 0.5775, 0.3857, 0.551], ["Hf", 0.2452, 0.3031, 0.8294], ["Hf", 0.0994, 0.669, 0.6873], ["Hf", 0.6426, 0.1509, 0.9126], ["O", 0.7446, 0.0559, 0.6261], ["O", 0.0612, 0.0169, 0.5031], ["O", 0.1943, 0.4915, 0.6641], ["O", 0.2049, 0.7226, 0.8658], ["Hf", 0.4494, 0.1469, 0.6297], ["O", 0.0459, 0.2859, 0.838], ["O", 0.6747, 0.8852, 0.5665], ["O", 0.2051, 0.4939, 0.5696], ["N", 0.1679, 0.3695, 0.7668], ["O", 0.1839, 0.1405, 0.7945], ["O", 0.8604, 0.1003, 0.5459], ["Si", 0.3179, 0.0622, 0.9013], ["Hf", 0.5693, 0.8746, 0.9128], ["Hf", 0.5722, 0.3993, 0.8392], ["O", 0.979, 0.8166, 0.8429], ["O", 0.1699, 0.8773, 0.7832], ["Hf", 0.1099, 0.64, 0.5495], ["O", 0.6245, 0.2273, 0.8499], ["N", 0.442, 0.9628, 0.5997], ["Hf", 0.7158, 0.0618, 0.8117], ["O", 0.1982, 0.4751, 0.8495], ["O", 0.9773, 0.5564, 0.8583], ["O", 0.9155, 0.4157, 0.7652], ["O", 0.2182, 0.7494, 0.5138], ["O", 0.5263, 0.4523, 0.8987], ["Hf", 0.8177, 0.7896, 0.5405], ["Si", 0.3468, 0.003, 0.5556], ["Hf", 0.4353, 0.6353, 0.7206], ["O", 0.5324, 0.5032, 0.504], ["O", 0.6788, 0.9972, 0.9563], ["Hf", 0.6436, 0.5859, 0.9138]]}, "definitions": "The barrier for holes is the channel's valence edge less the insulator's, and that for electrons is the insulator's conduction edge less the channel's. By our own rule, the glass's valence edge passes over one filled level for every 20 anions, which in oxides usually puts it 0.2 to 0.7 eV under the highest, and with nitrogen can put it further. Its conduction edge passes over up to as many empty levels that are spread over fewer than ten atoms.", "run_times": ["r²SCAN and HSE06 on the channel's crystal in our DFT code (8 atoms): 26 s on 16 vCPUs (Intel Xeon).", "melt, quench and vibrations of the glass with PET-MAD, 6 runs (107 atoms): 871 to 2,624 s each on 4 vCPUs (AMD EPYC, Intel Xeon).", "r²SCAN relaxation of the glass in our DFT code, 6 runs (107 atoms): 244 to 1,054 s each on 16 vCPUs (AMD EPYC, Intel Xeon).", "levels of the glass in our DFT code, once with HSE06 and twice with dielectric-dependent PBE0, 6 runs (107 atoms): 476 to 722 s each on 16 vCPUs (AMD EPYC, Intel Xeon).", "melt and quench of the insulator on the channel with PET-MAD, 10 runs (218 atoms): 851 to 2,001 s each on 16 vCPUs (AMD EPYC, Intel Xeon).", "r²SCAN relaxation of the stack in our DFT code, 10 runs (218 atoms): 180 to 528 s each on 16 vCPUs (AMD EPYC, Intel Xeon)."]}